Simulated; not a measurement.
{"formula": "KCoO2", "space_group": "P4/nmm", "property": "lattice thermal conductivity", "of": {"temperature_K": 600}, "method": {"name": "the phonons' Boltzmann equation with three-phonon, four-phonon and isotope scattering but none by spins, and wave-like tunnelling between branches, on forces from r²SCAN+U", "program": "The DFT code, phono3py 4.13 and FourPhonon 1.3, with our own scripts for the force constants", "known_error": "In our test of r²SCAN near 300 K on 7 crystals with such strongly damped phonons, it was typically a factor of 1.4 from the measured value, and mostly too low. None of those was a metal or a magnet, or held hydrogen."}, "notes": ["The conductivity is a mean over directions, for the perfect lattice as it is at 0 K, whether or not that survives to this temperature.", "The force constants were fitted to the forces in 48 randomly displaced supercells, with Born charges found by perturbation theory with PBEsol+U, on the crystal as relaxed in that, with a U of 3.32 eV on Co.", "The strongest bonds set the cubic forces' share, which says little of a loosely held atom.", "The carriers' medians are weighted by the heat that each mode carries, and that of the free path needn't be the product of the other two. These medians follow whichever modes still carry the heat, so more scattering can raise them.", "Branches are counted from the lowest at each wavevector.", "The phonons' mesh has 1,183 wavevectors, and a listed mode's share of the heat is that of all its equivalent wavevectors together. The modes nearest Γ also stand for the longer waves that the mesh misses, so their shares, and those of the lowest frequencies, depend on the mesh. The four-phonon rates are sampled at random, so the lifetime and share of a mode that is scattered mostly that way can be far off.", "Tunnelling between branches is in the conductivity, and is left out of the shares of the heat and of the medians.", "An element's sites are numbered in the order in which the structure lists them.", "The heat capacity and the diffusivity too are the vibrations' alone.", "Wavevectors q are in the reciprocal axes of the conventional cell.", "The remaining notes are on the crystal's structure and ground state.", "In our tests on oxides, the gap in r²SCAN with a U missed measured ones by 0.5 eV on average, and was about as often too wide as too narrow.", "r²SCAN+U can choose the wrong magnetic order, or give one to a crystal that really has none."], "caution": "Some of these results are doubtful; see the notes after them.", "structure": {"origin_choice": 2, "cell": {"a": 3.796, "c": 7.925}, "sites": [["K", "2c", 0.25, 0.25, 0.3436], ["Co", "2c", 0.25, 0.25, 0.9087], ["O", "2a", 0.75, 0.25, 0], ["O", "2c", 0.25, 0.25, 0.6899]], "relaxed_in": "r²SCAN+U (U = 2.3 eV on Co)", "starting_structure": "a measured one from the Crystallography Open Database"}, "values": {"conductivity_W_per_m_K": 4.1, "conductivity_by_axis_W_per_m_K": {"a": 4.8, "b": 4.8, "c": 2.6}, "isotopically_pure_conductivity_W_per_m_K": 4.1, "conductivity_in_100_nm_grains_W_per_m_K": 3.4, "conductivity_by_axis_within_one_100_nm_grain_W_per_m_K": {"a": 4.2, "b": 4.2, "c": 1.9}, "frequency_below_which_heat_is_carried_in_100_nm_grains_cm-1": {"50%": 88, "90%": 388}, "percent_of_heat_by_the_lowest_three_branches_in_100_nm_grains": 60, "lattice_thermal_diffusivity_mm2_per_s": 1.5, "isochoric_heat_capacity_MJ_per_m3_K": 2.75, "heat_carriers": {"median_free_path_nm": 8.6, "median_speed_km_per_s": 2.9, "median_lifetime_ps": 2.7, "percent_of_heat_capacity_that_carries_half_the_heat": 2.3}, "frequency_below_which_heat_is_carried_cm-1": {"50%": 74, "90%": 371}, "percent_of_heat_by_frequency_cm-1": {"0 to 50": 32, "50 to 100": 32, "100 to 150": 11, "150 to 200": 8, "200 to 250": 1, "250 to 300": 1, "300 to 350": 3, "350 to 400": 5, "400 to 450": 3, "over 450": 4}, "percent_of_heat_by_branch": {"1": 32, "2": 20, "3": 13, "4": 3, "5": 4, "6": 3, "7 to 24": 25}, "modes_that_carry_the_most_heat": [{"branch": 3, "at": "q = (1/13, 0, 0)", "equivalent_wavevectors": 4, "frequency_cm-1": 37, "speed_km_per_s": 5.3, "lifetime_ps": 16, "percent_of_heat": 2.8}, {"branch": 1, "at": "q = (1/13, 0, 0)", "equivalent_wavevectors": 4, "frequency_cm-1": 16, "speed_km_per_s": 2.5, "lifetime_ps": 68, "percent_of_heat": 2.7}, {"branch": 1, "at": "q = (0, 0, 1/7)", "equivalent_wavevectors": 2, "frequency_cm-1": 15, "speed_km_per_s": 2.4, "lifetime_ps": 160, "percent_of_heat": 2.4}, {"branch": 2, "at": "q = (0, 0, 1/7)", "equivalent_wavevectors": 2, "frequency_cm-1": 15, "speed_km_per_s": 2.4, "lifetime_ps": 160, "percent_of_heat": 2.4}, {"branch": 3, "at": "q = (1/13, 0, 1/7)", "equivalent_wavevectors": 8, "frequency_cm-1": 45, "speed_km_per_s": 4.8, "lifetime_ps": 7.4, "percent_of_heat": 1.8}, {"branch": 3, "at": "q = (1/13, 1/13, 1/7)", "equivalent_wavevectors": 8, "frequency_cm-1": 70, "speed_km_per_s": 6.4, "lifetime_ps": 4.1, "percent_of_heat": 1.6}, {"branch": 1, "at": "q = (2/13, 1/13, 1/7)", "equivalent_wavevectors": 16, "frequency_cm-1": 36, "speed_km_per_s": 4.2, "lifetime_ps": 5.6, "percent_of_heat": 1.6}, {"branch": 1, "at": "q = (2/13, 1/13, 0)", "equivalent_wavevectors": 8, "frequency_cm-1": 35, "speed_km_per_s": 6.2, "lifetime_ps": 4.9, "percent_of_heat": 1.5}], "heat_capacity_weighted_anharmonic_linewidth_percent_of_frequency": 4.7, "cubic_forces_at_classical_thermal_displacements_percent_of_harmonic": 28, "four_phonon_percent_of_heat_carrying_phonons_scattering": 20, "tunnelling_percent_of_conductivity": 8}, "ground_state": {"method": "r²SCAN+U", "program": "dft", "energy_above_hull_meV_per_atom": 0, "magnetic_order": "antiferromagnetic", "kind_of_order_is_decided_in_this_method": false}, "notes_on_the_results": {"notes": ["The forces are those of the antiferromagnetic state that was calculated, at 0 K. Its spins or orbitals then have less symmetry than the crystal, so the fit averages the force constants over their domains, and misses the harmonic forces by 2.1%. Heat that the spins carry is left out, and so is their scattering of phonons. That scattering would lower the lattice's part, above all where the spins are disordered. In our test at 300 K, MnF₂, MnO and MnTe, and NiO and Fe₂O₃ with a U, came out at 0.7 to 1.4 times their measured conductivities, but Cr₂O₃ at 3.4 times.", "The conductivity would be 31% higher without four-phonon scattering, and 2% lower in the relaxation-time approximation.", "Our own correction for the longest sound waves, which phono3py's mesh samples poorly, gives 8% of the conductivity.", "The grains' walls are taken to scatter every phonon. The conductivity in grains includes 0.32 W/(m K) of tunnelling, which was calculated again with the walls' scattering added to the modes' widths. The values by axis within one grain include tunnelling.", "Tunnelling isn't calculated again for the mean values without four-phonon scattering and with one isotope of each element, but is held at 0.32 W/(m K).", "By the fitted force constants, the lowest optical mode at Γ is 103 cm⁻¹, moving the atoms mostly perpendicular to c, with 75% of its kinetic energy on K and 20% on O (19% on O2); and the lowest mode of the waves that double the cell, at Z, is 37 cm⁻¹, moving the atoms mostly perpendicular to c, with 53% of its kinetic energy on Co, 26% on O (15% on O1 and 11% on O2) and 21% on K. Under 40 cm⁻¹ the fit can be off by tens of cm⁻¹, and can hide a weak instability. A mode can be low because its atoms are heavy, so these shares needn't show which atom is held most loosely.", "At 600 K its phonons are strongly damped. Heat then also shifts their frequencies, which is left out, and can change the value by a third or more.", "A separate calculation of its harmonic spectrum, by frozen waves, found no imaginary mode at its own wavevectors.", "The remaining notes are on the crystal's structure and ground state.", "An atom of Co has a shortest bond of 1.73 Å, against 1.91 in the starting structure.", "The magnetic order is undecided, since the states that were compared may fill their orbitals differently."]}, "run_times": {"this_property": ["Drawing of randomly displaced supercells: 1 s on 4 vCPUs (AMD EPYC).", "r²SCAN+U single point, 52 runs (spin-polarised): from 21 s (48 atoms, 12 k-points) to 2.1 min (80 atoms, 18 k-points) on 16 vCPUs, summing to 40 min.", "PBEsol+U single point, 5 runs (16 atoms, spin-polarised): from 7 s (24 k-points, light settings) to 31 s (200 k-points) on 4 vCPUs (AMD EPYC), summing to 69 s.", "PBEsol+U search for the lowest filling of the orbitals, 2 runs (16 atoms, 18 k-points, spin-polarised, light settings): 4 to 6 s each on 4 vCPUs (AMD EPYC).", "PBEsol+U relaxation (16 atoms, 36 k-points, spin-polarised, 6 steps): 22 s on 4 vCPUs (AMD EPYC).", "PBEsol+U single point with band energies, 2 runs (16 atoms, 200 k-points, spin-polarised): 10 s (bands at 25 k-points) and 14 s (bands at 73 k-points) on 16 vCPUs (AMD EPYC).", "PBEsol+U DFPT permittivity and Born charges with their ground state (16 atoms, 96 k-points, further k-points of its own for the field's response, spin-polarised): 67 s on 16 vCPUs (AMD EPYC).", "phono3py and FourPhonon, phonon Boltzmann transport with three-phonon scattering and randomly sampled four-phonon processes, after a fit of force constants to given forces (8 atoms, 1,183 three-phonon q-points): 2.1 min on 16 vCPUs (AMD EPYC).", "Together these used 12 vCPU-hours."]}}